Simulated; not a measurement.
{"material": "amorphous SiO₂/largely crystalline HfO₂ with an oxide layer of 50% Li and 50% U", "family": "dipole layers between amorphous silica and largely crystalline hafnia", "design": {"dopant": "Li", "codopant": "U", "share": 50}, "added_cations_1e14_per_cm2": {"Li": 3.63, "U": 3.63}, "method": "Learned potentials made this structure. NEP89 quenched the two films, and PET-MAD relaxed them, and then, with every mass set to 25 u, melted the middle of the stack at 5000 K, held it at 3200 K for 4.5 ps, cooled it to 1400 K in 9 ps and then to 100 K, and relaxed it. r²SCAN at 500 eV (PAW, Γ point, dipole correction) then relaxed it for up to 12 steps, towards 0.12 eV/Å. Atoms tagged 0 stayed where the potentials put them, and those tagged 2 moved as one body. The undoped stacks' and crystalline oxides' values were calculated beforehand in the DFT code, with the same PAW files. A threshold shift is the vacuum step of a blank, which is the same stack with a layer of HfO₂, less this stack's.", "check_against_measurements": "This method missed its check: for six elements, differences between mean shifts were 0.32 V off, where 0.25 was allowed and predicting no change gives 0.44. That supports a large change's direction, and not its size. The other quantities are unchecked. No measured shift was compared for Li. No measured shift was compared for U.", "limits": "There is no silicon channel, gate metal or fixed charge, and the layer was put at the interface by hand. The potentials have no explicit long-range electrostatics. PET-MAD's energies favour large dipoles more than r²SCAN's do, so it probably exaggerates differences between layers. The slab's free faces can set its gap. The melt's height is fixed by an assumed volume for each oxide, which the added thickness mostly repeats.", "note": "This is one small glass. Its step scatters from glass to glass by 0.6 to 1.2 V, depending on the layer, so only the mean of many is a prediction. A state's shares are as the DFT code divides it among the atoms, and another division would give other shares.", "zero_of_the_shifts": "The blank only adds HfO₂ to HfO₂, which should shift nothing, yet its vacuum step lies 0.26 ± 0.05 V from that of the stack with no layer, for an unknown cause. So the zero of these shifts is unsure by about that much, and those from the blank were mostly more negative than the measured ones.", "threshold_shift_of_all_cells_V": {"mean": -0.603, "standard_error": 0.077, "cells": 122, "mean_from_the_stack_with_no_layer": -0.338}, "r2SCAN": {"vacuum_step_hafnia_less_silica_eV": -1.305, "slab_gap_eV": 1.542, "highest_filled_state_shares": {"Si": 0.0, "O": 0.94, "Hf": 0.05, "U": 0.01, "Li": 0.0}, "lowest_empty_state_shares": {"Si": 0.0, "O": 0.1, "Hf": 0.01, "U": 0.89, "Li": 0.0}, "threshold_shift_V": -0.068, "largest_force_left_eV_per_angstrom": 0.179, "dopants": {"Li": {"effective_coordination_number": 3.43, "oxygen_bond_angstrom": 1.987, "share_of_its_oxygens_on_Si": 0.14, "share_of_its_oxygens_on_Hf": 0.93}, "U": {"effective_coordination_number": 5.0, "oxygen_bond_angstrom": 2.037, "share_of_its_oxygens_on_Si": 0.16, "share_of_its_oxygens_on_Hf": 0.63}}, "Si_O_Si_bridges": 45, "oxygens_on_one_Si": 6, "O_O_bonds": 0}, "structure_from_the_learned_potentials": {"cell_angstrom": [10.5, 10.5, 29.0], "elements": "Si Si Si O Si O Si O O O O Si Si Si Si O O Si O Si Si O O Si O Si O O Si O O Si O Si O Si Si O Si Si Si O O O O O O O O Si O O O O Si O O O O O O O O O O O O O O O O O O Hf Hf O O O O O O O O O Hf O O O O O O O O Hf O O O Hf O Hf O O Hf O Hf Hf Hf O O O Hf O O Hf Hf O O Hf O O Hf Hf O O O Hf Hf O O Hf Hf O Hf O O O O Hf Hf O O Hf O O U O Li U O O U Li O O O O O Li O O U O O Li O O", "tags": "1011110001110111010111011010011010000100011100000101010010010000010101112111121121112221222121112212112211222222221122221121211112112121121212211111111111111111111111", "positions_angstrom": [[2.868, 6.597, 11.506], [4.583, 10.281, 6.21], [5.676, 6.05, 11.134], [0.688, 0.689, 11.062], [9.756, 10.25, 13.866], [8.357, 3.898, 10.162], [7.96, 3.932, 8.595], [3.571, 0.845, 5.452], [2.392, 4.998, 7.714], [9.117, 5.644, 17.454], [5.882, 6.887, 9.758], [8.51, 6.479, 12.12], [2.43, 1.911, 5.968], [2.208, 1.006, 11.409], [4.627, 3.225, 10.446], [2.996, 0.87, 10.001], [4.439, 0.126, 7.812], [1.934, 3.87, 11.341], [9.932, 1.533, 7.468], [9.521, 3.826, 11.263], [9.815, 10.404, 10.887], [3.109, 3.812, 10.26], [4.771, 2.489, 8.99], [2.179, 9.121, 13.165], [5.568, 4.512, 10.674], [3.667, 1.329, 8.614], [3.035, 6.543, 9.884], [2.744, 3.464, 5.54], [8.448, 7.494, 6.766], [8.874, 7.418, 13.343], [2.829, 10.438, 12.444], [3.612, 7.319, 6.497], [2.101, 5.284, 12.124], [7.721, 10.218, 6.028], [0.664, 5.128, 5.848], [2.115, 6.365, 8.545], [6.062, 6.389, 8.235], [8.292, 3.186, 16.429], [2.249, 4.91, 6.089], [8.604, 1.15, 8.322], [9.87, 1.815, 5.864], [0.136, 3.866, 15.122], [10.246, 9.001, 10.19], [8.933, 6.871, 10.598], [9.361, 3.34, 5.527], [0.924, 1.578, 5.399], [7.606, 2.42, 8.137], [9.434, 7.773, 8.044], [8.337, 8.736, 5.726], [9.951, 7.555, 9.542], [4.711, 6.505, 7.375], [2.127, 2.472, 12.163], [7.852, 10.403, 7.641], [5.718, 0.251, 13.523], [9.651, 4.77, 6.27], [9.295, 4.494, 7.843], [0.672, 6.532, 9.275], [6.132, 10.405, 5.683], [3.072, 6.178, 5.44], [9.252, 5.025, 12.372], [4.128, 8.732, 5.91], [7.008, 7.414, 7.46], [8.808, 6.131, 5.936], [6.715, 4.896, 8.225], [2.352, 7.602, 7.506], [9.118, 10.244, 12.351], [8.712, 0.802, 5.285], [2.11, 7.903, 12.08], [2.51, 1.845, 7.596], [8.895, 0.77, 9.861], [6.921, 6.242, 12.118], [0.488, 3.904, 10.601], [8.659, 1.664, 23.642], [3.899, 4.829, 17.322], [8.691, 7.355, 15.351], [7.079, 4.239, 18.794], [1.963, 8.959, 19.507], [8.629, 3.415, 21.688], [2.164, 3.985, 17.88], [4.59, 8.668, 19.96], [0.974, 8.65, 23.715], [5.194, 3.288, 17.257], [4.928, 1.315, 20.024], [0.97, 6.882, 18.267], [4.783, 5.152, 22.172], [8.662, 8.656, 23.651], [8.626, 10.403, 21.696], [1.86, 5.137, 20.224], [5.903, 3.406, 21.875], [3.413, 1.657, 23.654], [8.632, 6.914, 21.686], [2.159, 1.576, 19.505], [0.659, 6.909, 21.886], [1.254, 3.279, 19.653], [4.856, 2.252, 11.689], [10.093, 1.892, 20.17], [3.415, 8.647, 23.642], [7.373, 6.905, 23.268], [7.907, 5.389, 15.052], [10.039, 5.16, 22.173], [9.525, 0.16, 17.865], [9.275, 8.131, 17.414], [7.368, 3.41, 23.268], [3.38, 6.886, 21.694], [8.971, 6.861, 19.271], [3.334, 0.026, 19.593], [10.039, 8.655, 22.185], [3.374, 10.409, 21.697], [3.374, 3.397, 21.688], [3.413, 5.143, 23.648], [10.04, 1.658, 22.18], [0.972, 1.658, 23.71], [0.97, 5.158, 23.706], [7.37, 10.407, 23.276], [5.581, 7.975, 18.209], [4.05, 6.205, 18.79], [0.651, 3.408, 21.889], [2.124, 10.404, 23.285], [6.224, 8.653, 23.7], [0.652, 10.405, 21.902], [5.796, 1.516, 18.066], [7.892, 9.909, 16.856], [6.218, 5.156, 23.697], [9.49, 2.599, 12.29], [8.66, 5.164, 23.639], [2.488, 6.923, 19.77], [3.27, 9.926, 16.094], [0.713, 9.556, 13.7], [7.081, 6.878, 18.975], [2.122, 6.9, 23.279], [0.341, 9.121, 18.183], [6.638, 9.72, 18.465], [4.782, 1.657, 22.178], [8.91, 9.42, 15.001], [6.22, 1.663, 23.701], [1.482, 9.985, 16.828], [9.633, 5.092, 20.087], [4.791, 8.651, 22.175], [8.679, 3.232, 19.538], [5.898, 10.407, 21.891], [5.547, 5.942, 16.708], [2.123, 3.404, 23.277], [5.905, 6.902, 21.877], [2.622, 5.67, 16.046], [5.044, 1.867, 13.863], [4.584, 3.559, 14.328], [10.322, 1.659, 17.037], [9.002, 3.214, 14.281], [7.495, 1.634, 19.241], [6.679, 0.904, 16.372], [0.682, 5.291, 16.797], [9.012, 0.337, 19.711], [9.796, 1.217, 14.581], [4.175, 8.295, 16.838], [4.411, 6.574, 12.006], [4.15, 0.336, 17.766], [10.296, 3.368, 18.188], [3.77, 7.17, 15.306], [7.269, 2.793, 13.806], [3.068, 8.702, 14.427], [7.154, 4.745, 16.874], [9.803, 8.592, 19.99], [3.571, 1.1, 15.119], [6.644, 0.089, 20.194], [0.114, 6.65, 15.526], [7.027, 8.111, 16.31]]}, "structure_after_r2SCAN": {"cell_angstrom": [10.5, 10.5, 29.0], "elements": "Si Si Si O Si O Si O O O O Si Si Si Si O O Si O Si Si O O Si O Si O O Si O O Si O Si O Si Si O Si Si Si O O O O O O O O Si O O O O Si O O O O O O O O O O O O O O O O O O Hf Hf O O O O O O O O O Hf O O O O O O O O Hf O O O Hf O Hf O O Hf O Hf Hf Hf O O O Hf O O Hf Hf O O Hf O O Hf Hf O O O Hf Hf O O Hf Hf O Hf O O O O Hf Hf O O Hf O O U O Li U O O U Li O O O O O Li O O U O O Li O O", "tags": "1011110001110111010111011010011010000100011100000101010010010000010101112111121121112221222121112212112211222222221122221121211112112121121212211111111111111111111111", "positions_angstrom": [[2.876, 6.546, 11.448], [4.583, 10.281, 6.21], [5.678, 6.04, 11.119], [0.685, 0.602, 11.068], [9.829, 10.04, 13.826], [8.319, 3.829, 10.162], [7.96, 3.932, 8.595], [3.571, 0.845, 5.452], [2.392, 4.998, 7.714], [9.491, 5.08, 17.442], [5.888, 6.9, 9.762], [8.53, 6.329, 12.041], [2.43, 1.911, 5.968], [2.189, 0.987, 11.393], [4.59, 3.247, 10.418], [2.993, 0.873, 9.998], [4.439, 0.126, 7.812], [1.889, 3.834, 11.313], [9.932, 1.533, 7.468], [9.476, 3.679, 11.256], [9.794, 10.346, 10.882], [3.061, 3.781, 10.228], [4.771, 2.489, 8.99], [2.258, 9.054, 13.04], [5.542, 4.518, 10.624], [3.667, 1.329, 8.614], [3.087, 6.481, 9.843], [2.744, 3.464, 5.54], [8.448, 7.494, 6.766], [9.006, 7.269, 13.216], [2.859, 10.441, 12.419], [3.612, 7.319, 6.497], [2.06, 5.265, 12.069], [7.721, 10.218, 6.028], [0.664, 5.128, 5.848], [2.115, 6.365, 8.545], [6.062, 6.389, 8.235], [8.403, 2.839, 16.375], [2.249, 4.91, 6.089], [8.604, 1.15, 8.322], [9.87, 1.815, 5.864], [0.301, 3.539, 14.924], [10.194, 8.932, 10.208], [8.918, 6.72, 10.517], [9.361, 3.34, 5.527], [0.924, 1.578, 5.399], [7.606, 2.42, 8.137], [9.434, 7.773, 8.044], [8.337, 8.736, 5.726], [9.935, 7.5, 9.532], [4.711, 6.505, 7.375], [2.093, 2.447, 12.153], [7.852, 10.403, 7.641], [5.679, 0.248, 13.38], [9.651, 4.77, 6.27], [9.295, 4.494, 7.843], [0.691, 6.517, 9.293], [6.132, 10.405, 5.683], [3.072, 6.178, 5.44], [9.218, 4.867, 12.357], [4.128, 8.732, 5.91], [7.008, 7.414, 7.46], [8.808, 6.131, 5.936], [6.715, 4.896, 8.225], [2.352, 7.602, 7.506], [9.121, 10.121, 12.35], [8.712, 0.802, 5.285], [2.138, 7.9, 11.905], [2.51, 1.845, 7.596], [8.906, 0.748, 9.859], [6.929, 6.177, 12.108], [0.44, 3.802, 10.592], [9.052, 1.129, 23.406], [4.181, 4.334, 16.601], [8.889, 7.063, 15.195], [7.415, 3.677, 18.814], [2.308, 8.496, 19.246], [9.021, 2.88, 21.451], [2.507, 3.606, 17.474], [4.821, 8.029, 19.676], [1.367, 8.115, 23.479], [5.56, 2.967, 17.146], [5.321, 0.807, 19.839], [1.296, 6.429, 18.072], [5.176, 4.618, 21.935], [9.055, 8.122, 23.415], [9.019, 9.869, 21.459], [2.387, 4.636, 19.903], [6.296, 2.871, 21.639], [3.806, 1.122, 23.418], [9.024, 6.38, 21.45], [2.617, 1.143, 19.262], [1.051, 6.374, 21.65], [1.696, 2.832, 19.376], [4.798, 2.342, 11.729], [10.525, 1.369, 19.934], [3.807, 8.113, 23.406], [7.765, 6.371, 23.032], [8.192, 5.073, 15.103], [10.432, 4.626, 21.937], [9.912, -0.343, 17.724], [9.539, 7.636, 17.25], [7.76, 2.875, 23.032], [3.772, 6.351, 21.458], [9.333, 6.348, 19.14], [3.696, -0.478, 19.373], [10.432, 8.121, 21.948], [3.766, 9.874, 21.461], [3.767, 2.862, 21.452], [3.805, 4.609, 23.412], [10.432, 1.123, 21.944], [1.365, 1.124, 23.474], [1.362, 4.623, 23.47], [7.763, 9.873, 23.04], [5.835, 7.442, 17.847], [4.346, 5.751, 18.249], [1.044, 2.873, 21.653], [2.516, 9.869, 23.049], [6.616, 8.119, 23.463], [1.045, 9.87, 21.666], [6.13, 1.211, 17.958], [8.173, 9.504, 16.885], [6.611, 4.622, 23.461], [9.416, 2.43, 12.258], [9.052, 4.63, 23.402], [2.984, 6.461, 19.467], [3.582, 9.65, 15.931], [0.793, 9.389, 13.617], [7.409, 6.218, 18.549], [2.515, 6.365, 23.042], [0.695, 8.595, 17.955], [6.969, 9.07, 18.423], [5.175, 1.123, 21.941], [9.081, 9.145, 14.961], [6.613, 1.128, 23.464], [1.807, 9.631, 16.655], [10.084, 4.565, 19.867], [5.183, 8.117, 21.939], [9.137, 2.664, 19.268], [6.291, 9.872, 21.655], [5.834, 5.532, 16.314], [2.516, 2.869, 23.04], [6.297, 6.367, 21.641], [2.728, 5.432, 15.675], [5.042, 1.85, 13.826], [4.514, 3.536, 14.604], [10.832, 1.045, 16.736], [9.049, 2.964, 14.298], [7.918, 1.074, 18.989], [6.963, 0.45, 16.331], [0.972, 4.892, 16.567], [9.462, -0.211, 19.561], [9.906, 0.986, 14.575], [4.452, 7.946, 16.514], [4.402, 6.508, 12.014], [4.549, -0.078, 17.587], [10.723, 2.823, 17.916], [3.914, 6.955, 14.929], [7.248, 2.62, 13.901], [3.234, 8.573, 14.208], [7.42, 4.508, 17.005], [10.175, 8.085, 19.773], [3.753, 0.979, 15.138], [7.064, -0.4, 19.983], [0.284, 6.257, 15.367], [7.246, 7.733, 16.169]]}, "run_times": ["melt and quench of 2 cells with the learned potential PET-MAD, 64 runs (166 atoms): 2,204 to 5,526 s each on 4 vCPUs (AMD EPYC, Intel Xeon).", "r²SCAN relaxation, 127 runs (166 atoms): 460 to 5,782 s each on 16 vCPUs (AMD EPYC, Intel Xeon).", "HSE06 single point, 4 runs (166 atoms): 668 to 1,312 s each on 16 vCPUs (AMD EPYC, Intel Xeon)."]}